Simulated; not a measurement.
{"material": "amorphous SiO₂/largely crystalline HfO₂ with an oxide layer of 75% Al and 25% Pb", "family": "dipole layers between amorphous silica and largely crystalline hafnia", "design": {"dopant": "Pb", "codopant": "Al", "share": 75}, "added_cations_1e14_per_cm2": {"Al": 5.44, "Pb": 1.81}, "method": "Learned potentials made this structure. NEP89 quenched the two films, and PET-MAD relaxed them, and then, with every mass set to 25 u, melted the middle of the stack at 5000 K, held it at 3200 K for 4.5 ps, cooled it to 1400 K in 9 ps and then to 100 K, and relaxed it. r²SCAN at 500 eV (PAW, Γ point, dipole correction) then relaxed it for up to 12 steps, towards 0.12 eV/Å. Atoms tagged 0 stayed where the potentials put them, and those tagged 2 moved as one body. The undoped stacks' and crystalline oxides' values were calculated beforehand in the DFT code, with the same PAW files. A threshold shift is the vacuum step of a blank, which is the same stack with a layer of HfO₂, less this stack's.", "check_against_measurements": "This method missed its check: for six elements, differences between mean shifts were 0.32 V off, where 0.25 was allowed and predicting no change gives 0.44. That supports a large change's direction, and not its size. The other quantities are unchecked. Measured with Al alone, in other stacks: +40 mV for each 10¹⁴/cm² (Suarez-Segovia et al., IEEE Electron Device Letters), and +0.12 V for 0.56 nm of its oxide (Zheng et al., IEEE Transactions on Electron Devices, 2022). No measured shift was compared for Pb.", "limits": "There is no silicon channel, gate metal or fixed charge, and the layer was put at the interface by hand. The potentials have no explicit long-range electrostatics. PET-MAD's energies favour large dipoles more than r²SCAN's do, so it probably exaggerates differences between layers. The slab's free faces can set its gap. The melt's height is fixed by an assumed volume for each oxide, which the added thickness mostly repeats.", "note": "This is one small glass. Its step scatters from glass to glass by 0.6 to 1.2 V, depending on the layer, so only the mean of many is a prediction. A state's shares are as the DFT code divides it among the atoms, and another division would give other shares.", "zero_of_the_shifts": "The blank only adds HfO₂ to HfO₂, which should shift nothing, yet its vacuum step lies 0.26 ± 0.05 V from that of the stack with no layer, for an unknown cause. So the zero of these shifts is unsure by about that much, and those from the blank were mostly more negative than the measured ones. This layer's mean shift is negative from the blank and positive from the stack with no layer, so the calculation doesn't show which way it moves a threshold.", "threshold_shift_of_all_cells_V": {"mean": -0.208, "standard_error": 0.081, "cells": 128, "mean_from_the_stack_with_no_layer": 0.057}, "r2SCAN": {"vacuum_step_hafnia_less_silica_eV": -1.494, "slab_gap_eV": 4.023, "highest_filled_state_shares": {"O": 0.95, "Si": 0.02, "Hf": 0.02, "Al": 0.01, "Pb": 0.0}, "lowest_empty_state_shares": {"O": 0.39, "Si": 0.0, "Hf": 0.61, "Al": 0.0, "Pb": 0.0}, "threshold_shift_V": 0.128, "largest_force_left_eV_per_angstrom": 0.597, "dopants": {"Al": {"effective_coordination_number": 4.02, "oxygen_bond_angstrom": 1.784, "share_of_its_oxygens_on_Si": 0.75, "share_of_its_oxygens_on_Hf": 0.2}, "Pb": {"effective_coordination_number": 3.26, "oxygen_bond_angstrom": 2.377, "share_of_its_oxygens_on_Si": 1.0, "share_of_its_oxygens_on_Hf": 0.0}}, "Si_O_Si_bridges": 37, "oxygens_on_one_Si": 22, "O_O_bonds": 0}, "structure_from_the_learned_potentials": {"cell_angstrom": [10.5, 10.5, 29.0], "elements": "O O O O O Si Si O Si Si Si Si O O O O O O Si O O O Si O Si Si O Si Si O O O O O O Si O O O O Si O O O O Si Si Si O O O Si Si Si O O O O O O O Si O O O Si O O Si Si O O Hf O O O Hf Hf O O O O Hf O O Hf O O Hf O Hf O O O Hf O O O O O Hf Hf O O O O O O O Hf O O O O O O O Hf Hf Hf Hf O O O O O Hf O O Hf Hf O O Hf Hf O O Hf Hf O Hf Hf O O O O Al O Al O Al Al O O O O O Al Pb Pb O Al O", "tags": "0001110111010010110000111011001110100011000101001010110000100111100011111221121121211121112222111222211222222112111211222111222222121121121112211111111111111111111", "positions_angstrom": [[0.65, 7.372, 8.791], [7.923, 1.244, 9.019], [8.606, 9.774, 6.006], [5.61, 1.264, 10.077], [3.432, 9.929, 10.537], [7.628, 4.822, 9.141], [7.054, 9.508, 6.449], [8.393, 8.794, 18.256], [8.374, 1.056, 10.599], [9.151, 5.104, 16.481], [3.577, 5.791, 7.381], [10.383, 6.864, 13.994], [9.646, 9.429, 8.314], [1.666, 3.479, 5.454], [8.663, 5.045, 10.364], [0.365, 2.667, 7.552], [3.857, 7.248, 15.684], [3.877, 3.437, 10.049], [6.63, 6.561, 7.184], [2.725, 1.775, 7.076], [2.504, 6.864, 6.782], [7.392, 6.573, 8.629], [5.186, 6.35, 15.23], [1.724, 0.899, 11.707], [6.39, 0.56, 14.167], [6.426, 0.661, 8.757], [8.909, 8.007, 10.309], [0.253, 1.424, 12.175], [10.016, 9.482, 6.746], [9.395, 3.806, 5.682], [9.968, 1.24, 10.706], [6.31, 4.014, 9.615], [7.63, 4.451, 12.945], [0.58, 0.2, 6.563], [10.046, 0.639, 13.333], [1.262, 1.297, 7.566], [8.175, 3.65, 7.995], [7.003, 2.709, 5.755], [5.876, 8.581, 11.003], [7.015, 2.067, 13.925], [0.353, 3.848, 6.406], [1.536, 0.612, 8.994], [5.041, 6.431, 7.473], [7.893, 10.105, 11.191], [3.737, 4.37, 6.636], [7.013, 3.024, 12.658], [5.783, 1.675, 6.065], [3.136, 2.977, 6.07], [0.356, 3.045, 12.362], [4.432, 2.27, 5.338], [3.938, 8.19, 12.717], [7.929, 3.869, 6.408], [3.454, 5.025, 10.312], [1.92, 10.402, 10.43], [6.676, 9.743, 8.022], [6.801, 7.912, 6.279], [5.627, 1.62, 7.699], [6.175, 0.134, 5.623], [7.602, 10.052, 14.455], [0.434, 5.36, 7.022], [0.163, 8.031, 6.329], [10.241, 8.515, 9.532], [0.779, 9.222, 10.536], [2.149, 4.976, 11.286], [9.792, 8.327, 13.948], [0.928, 6.899, 7.235], [2.892, 5.455, 8.813], [7.207, 5.324, 6.298], [7.547, 8.495, 11.111], [5.361, 2.896, 10.396], [4.608, 5.952, 10.905], [7.843, 2.299, 11.448], [10.255, 2.446, 18.15], [1.555, 0.101, 21.65], [10.299, 8.206, 23.66], [10.425, 9.312, 19.688], [6.83, 7.472, 17.982], [3.302, 1.518, 22.133], [10.29, 6.609, 20.014], [10.317, 1.303, 20.035], [6.804, 0.148, 23.604], [2.38, 9.424, 14.785], [10.3, 6.766, 22.136], [3.306, 1.162, 20.096], [5.146, 3.194, 17.84], [8.428, 5.12, 19.647], [5.051, 7.881, 21.846], [5.255, 8.567, 18.433], [1.632, 0.014, 19.517], [2.555, 1.764, 15.64], [5.052, 9.354, 23.235], [8.562, 5.352, 21.65], [3.301, 0.149, 23.606], [8.548, 7.878, 21.848], [4.265, 1.825, 16.555], [4.974, 4.769, 15.616], [10.214, 10.306, 15.921], [6.798, 8.207, 23.662], [5.051, 2.632, 21.843], [6.803, 5.397, 23.605], [5.052, 4.104, 23.233], [1.528, 5.168, 19.579], [6.458, 6.96, 16.106], [10.304, 5.398, 23.61], [3.302, 5.399, 23.608], [3.302, 8.208, 23.66], [8.563, 0.101, 21.65], [1.554, 5.351, 21.651], [10.304, 0.146, 23.608], [10.355, 7.835, 18.388], [10.258, 4.037, 19.471], [8.552, 2.63, 21.848], [5.392, 6.34, 13.665], [1.635, 9.007, 17.742], [3.359, 6.415, 19.898], [1.551, 7.879, 21.849], [5.399, 5.778, 18.141], [3.283, 7.712, 18.271], [3.3, 6.769, 22.135], [6.799, 6.768, 22.136], [1.552, 9.354, 23.235], [9.701, 6.032, 15.285], [8.664, 1.388, 18.04], [3.155, 9.07, 19.755], [5.056, 0.105, 21.65], [10.304, 2.957, 23.657], [8.552, 9.353, 23.235], [6.8, 2.958, 23.659], [1.554, 2.629, 21.846], [1.554, 4.103, 23.235], [8.63, 0.03, 19.445], [3.304, 2.957, 23.659], [7.169, 6.715, 19.903], [4.868, 4.518, 19.589], [6.801, 1.52, 22.134], [6.86, 3.988, 19.774], [2.967, 3.88, 19.389], [8.555, 4.103, 23.234], [4.805, 10.385, 19.501], [6.705, 0.551, 19.837], [1.61, 0.021, 16.127], [10.303, 1.516, 22.133], [5.053, 5.354, 21.649], [1.529, 6.51, 18.057], [10.227, 3.936, 16.783], [3.927, 0.334, 17.737], [4.57, 9.629, 11.826], [7.37, 7.126, 12.036], [5.999, 4.473, 16.954], [7.7, 4.41, 16.658], [2.95, 7.916, 14.22], [5.287, 7.048, 12.095], [10.022, 5.964, 12.686], [8.964, 6.208, 17.791], [1.288, 1.224, 17.94], [5.511, 0.847, 15.506], [5.518, 3.109, 11.991], [9.342, 9.95, 14.426], [0.354, 3.936, 10.242], [1.936, 4.356, 13.462], [1.534, 6.782, 14.076], [8.429, 5.679, 12.059], [5.416, 0.122, 12.954]]}, "structure_after_r2SCAN": {"cell_angstrom": [10.5, 10.5, 29.0], "elements": "O O O O O Si Si O Si Si Si Si O O O O O O Si O O O Si O Si Si O Si Si O O O O O O Si O O O O Si O O O O Si Si Si O O O Si Si Si O O O O O O O Si O O O Si O O Si Si O O Hf O O O Hf Hf O O O O Hf O O Hf O O Hf O Hf O O O Hf O O O O O Hf Hf O O O O O O O Hf O O O O O O O Hf Hf Hf Hf O O O O O Hf O O Hf Hf O O Hf Hf O O Hf Hf O Hf Hf O O O O Al O Al O Al Al O O O O O Al Pb Pb O Al O", "tags": "0001110111010010110000111011001110100011000101001010110000100111100011111221121121211121112222111222211222222112111211222111222222121121121112211111111111111111111", "positions_angstrom": [[0.65, 7.372, 8.791], [7.923, 1.244, 9.019], [8.606, 9.774, 6.006], [5.597, 1.206, 10.082], [3.508, 9.906, 10.278], [7.583, 4.792, 9.122], [7.054, 9.508, 6.449], [8.621, 8.098, 17.885], [8.452, 1.084, 10.575], [9.373, 4.495, 16.066], [3.577, 5.791, 7.381], [10.637, 6.567, 13.838], [9.646, 9.429, 8.314], [1.666, 3.479, 5.454], [8.51, 5.022, 10.406], [0.365, 2.667, 7.552], [3.92, 6.751, 15.829], [3.874, 3.381, 9.988], [6.63, 6.561, 7.184], [2.725, 1.775, 7.076], [2.504, 6.864, 6.782], [7.392, 6.573, 8.629], [5.211, 6.007, 15.105], [1.896, 0.923, 11.584], [6.614, 0.302, 13.908], [6.426, 0.661, 8.757], [8.978, 7.929, 10.338], [0.431, 1.44, 12.077], [10.016, 9.482, 6.746], [9.395, 3.806, 5.682], [10.03, 1.402, 10.672], [6.296, 3.909, 9.562], [7.525, 4.424, 12.966], [0.58, 0.2, 6.563], [10.32, 0.463, 13.136], [1.262, 1.297, 7.566], [8.175, 3.65, 7.995], [7.003, 2.709, 5.755], [6.0, 8.576, 10.706], [6.887, 1.96, 13.94], [0.353, 3.848, 6.406], [1.536, 0.612, 8.994], [5.041, 6.431, 7.473], [8.038, 10.088, 11.095], [3.737, 4.37, 6.636], [6.954, 2.959, 12.676], [5.783, 1.675, 6.065], [3.136, 2.977, 6.07], [0.593, 3.023, 12.447], [4.432, 2.27, 5.338], [4.011, 8.198, 12.301], [7.929, 3.869, 6.408], [3.552, 4.987, 10.253], [1.997, 10.373, 10.347], [6.676, 9.743, 8.022], [6.801, 7.912, 6.279], [5.627, 1.62, 7.699], [6.175, 0.134, 5.623], [7.949, 9.916, 13.933], [0.434, 5.36, 7.022], [0.163, 8.031, 6.329], [10.265, 8.523, 9.528], [0.812, 9.236, 10.528], [2.392, 4.991, 11.379], [10.158, 8.075, 14.113], [0.928, 6.899, 7.235], [2.892, 5.455, 8.813], [7.207, 5.324, 6.298], [7.611, 8.504, 11.036], [5.346, 2.838, 10.362], [4.807, 5.855, 10.738], [7.832, 2.231, 11.512], [10.42, 1.666, 17.575], [1.769, -0.666, 21.274], [10.513, 7.44, 23.284], [10.605, 8.564, 19.392], [7.04, 6.795, 17.656], [3.516, 0.751, 21.758], [10.484, 5.823, 19.662], [10.502, 0.565, 19.624], [7.018, -0.619, 23.229], [2.66, 8.872, 14.568], [10.514, 6.0, 21.761], [3.526, 0.431, 19.731], [5.418, 2.589, 17.33], [8.665, 4.35, 19.279], [5.265, 7.114, 21.47], [5.469, 7.82, 18.195], [1.81, -0.689, 19.169], [2.939, 1.19, 15.333], [5.266, 8.587, 22.859], [8.776, 4.586, 21.275], [3.515, -0.618, 23.23], [8.762, 7.112, 21.473], [4.58, 1.066, 16.323], [5.162, 4.391, 15.138], [10.497, 10.378, 15.713], [7.012, 7.44, 23.287], [5.265, 1.865, 21.467], [7.017, 4.63, 23.23], [5.266, 3.337, 22.858], [1.768, 4.387, 19.189], [6.6, 6.617, 15.691], [10.518, 4.631, 23.234], [3.516, 4.632, 23.232], [3.516, 7.442, 23.285], [8.777, -0.666, 21.275], [1.768, 4.584, 21.275], [10.518, -0.62, 23.232], [10.54, 7.112, 18.084], [10.491, 3.27, 18.949], [8.766, 1.863, 21.472], [4.812, 6.385, 13.569], [1.729, 8.367, 17.397], [3.626, 5.656, 19.482], [1.765, 7.112, 21.474], [5.762, 5.081, 17.655], [3.406, 7.048, 17.863], [3.514, 6.002, 21.759], [7.013, 6.001, 21.761], [1.766, 8.587, 22.86], [10.03, 5.575, 15.046], [8.774, 0.693, 17.695], [3.309, 8.365, 19.424], [5.27, -0.662, 21.274], [10.518, 2.19, 23.282], [8.766, 8.586, 22.86], [7.014, 2.191, 23.283], [1.768, 1.863, 21.47], [1.768, 3.336, 22.859], [8.824, -0.674, 19.084], [3.518, 2.19, 23.284], [7.368, 5.954, 19.555], [5.129, 3.908, 19.152], [7.015, 0.753, 21.759], [7.073, 3.252, 19.384], [3.261, 3.167, 18.956], [8.769, 3.336, 22.859], [4.991, 9.603, 19.184], [6.898, -0.18, 19.501], [1.923, -0.484, 15.873], [10.517, 0.749, 21.758], [5.267, 4.587, 21.273], [1.708, 5.812, 17.736], [10.377, 3.253, 16.308], [4.079, -0.476, 17.381], [4.698, 9.624, 11.507], [7.289, 7.158, 12.063], [6.226, 3.836, 16.39], [7.888, 3.886, 15.976], [3.268, 7.463, 13.819], [5.324, 7.046, 11.891], [9.999, 5.93, 12.457], [9.121, 5.476, 17.456], [1.626, 0.66, 17.673], [5.865, 0.069, 15.336], [5.472, 3.061, 11.97], [9.663, 9.794, 14.238], [0.388, 4.284, 10.512], [2.483, 3.987, 13.435], [1.78, 6.36, 13.782], [8.316, 5.662, 12.056], [5.612, -0.004, 12.686]]}, "run_times": ["melt and quench of 2 cells with the learned potential PET-MAD, 64 runs (163 atoms): 2,264 to 5,360 s each on 4 vCPUs (AMD EPYC, Intel Xeon).", "r²SCAN relaxation, 128 runs (163 atoms): 98 to 851 s each on 16 vCPUs (AMD EPYC, Intel Xeon).", "HSE06 single point, 4 runs (163 atoms): 408 to 839 s each on 16 vCPUs (AMD EPYC, Intel Xeon)."]}